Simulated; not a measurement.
{"material": "ZnTe/In₀.₆₂₅Al₀.₃₇₅As on AlP₀.₃₁₂₅Sb₀.₆₈₇₅(110)", "family": "junctions between semiconductors of different families", "design": {"substrate": "AlP0.3125Sb0.6875", "face": "110", "first": "ZnTe", "second": "In0.625Al0.375As"}, "junction": "ZnTe/In₀.₆₂₅Al₀.₃₇₅As on AlP₀.₃₁₂₅Sb₀.₆₈₇₅(110)", "substrate": "AlP0.3125Sb0.6875", "face": "110", "method": "VASP. Each layer is strained to the substrate's lattice and relaxed in r²SCAN+rVV10. Its band edges are HSE06's, plus the shift that spin–orbit coupling gives the valence edge in r²SCAN. A superlattice of the two, relaxed in r²SCAN, lines them up. An alloy's conduction edge is the centre of its lowest unfolded valley. Its valence edge comes from the centre of its cell's three top levels, split again by the standard three-band formula, with its parents' calculated splitting under this strain and the cell's own strength of spin–orbit coupling.", "check_against_measurements": {"summary": "Against 14 measured junctions between families, the barrier for holes missed by 0.38 eV on average and by up to 0.75. Ten have germanium or its tin alloy as one side, six of them from one laboratory, and all ten steps came out too large in size. Only two join a III–V to a II–VI, and both came out about 0.2 eV too small. The other two, with silicon and copper chloride, came out 0.6 eV too small, and silicon-rich layers were left out of these rules after that was seen. Ten were measured on (001), where the offset depends on the interface's make-up, and all were calculated on (110). Barriers for electrons missed by 0.34 on average, their changes were no better than predicting none, and the gaps weren't scored.", "properties": {"barrier for holes": {"bar": "missed, with values 0.38 eV off on average against a bar of 0.34, though its error in a change is 0.17 where predicting no change has 0.49", "least_change_taken_as_resolved": "0.65 eV"}}, "failed": {"barrier for electrons": "an error in a change of 0.34 eV, against a bar of 0.17 and 0.33 for predicting no change"}}, "limits": "The atoms are at rest and the interfaces abrupt. Each layer is taken as coherent and uniform, whether or not it could be grown so. This method's gaps are mostly too small, by up to about 0.3 eV in cubic III–V compounds, 0.5 in cubic II–VI ones and 0.9 in ZnO, so it can close a narrow gap that is really open. Real interfaces between families mix and dope each other, which is left out. Against the centre of the top levels in cells of 256 atoms, in r²SCAN without spin–orbit coupling, an alloy's valence edge was mostly within 0.04 eV, but up to 0.12 too low in alloys of very unlike anions, whose highest, partly localised level lay up to 0.18 above it. The small cell also mixes the valleys, so the conduction edge can lie 0.3 eV above the cell's lowest level, and is then uncertain by about 0.1.", "definition": "A barrier is the step in energy that a carrier meets in passing from the first layer into the second, as the mean of the superlattice's two interfaces. For electrons it is the second layer's conduction edge less the first's, and for holes the first layer's valence edge less the second's.", "barriers_eV": {"HSE06": {"electrons": -1.121, "holes": 0.049}, "HSE06 with spin–orbit coupling": {"electrons": -1.121, "holes": 0.201}}, "alignment_as_calculated": "of type II, with electrons in the second layer and holes in the first, whose edges lie 0.89 eV apart, though its smaller barrier is near enough to zero for the method's error to change the type", "first_layer": {"material": "ZnTe", "cell": "four atoms", "unstrained_a_by_Vegards_law_A": 6.087, "mean_strain_in_plane_percent": -2.33, "strain_along_growth_axis_percent": 1.86, "mean_tensile_stress_in_plane_GPa": -2.4, "mean_bond_lengths_A": {"Zn–Te": 2.612}, "band_gap_eV": {"HSE06": 2.259, "HSE06 with spin–orbit coupling": 2.014}, "HSE06_valleys_above_conduction_edge_eV": {"Γ": [-0.0], "L": [0.52, 0.52, 0.13, 0.13], "X": [0.64, 0.64, 0.21], "Δ": [0.58, 0.58, 0.27]}, "r2SCAN_splitting_of_top_two_valence_bands_eV": 0.169, "structure_before_relaxing": {"cell_A": [[4.204, 0.0, 0.0], [0.0, 5.945, 0.0], [0.0, 0.0, 4.366]], "symbols": ["Zn", "Te", "Zn", "Te"], "positions_A": [[0.0, 0.0, 1.091], [0.0, 1.486, 3.274], [2.102, 2.972, 3.274], [2.102, 4.459, 1.091]]}, "structure_after_relaxing": {"cell_A": [[4.204, 0.0, 0.0], [0.0, 5.945, 0.0], [0.0, 0.0, 4.384]], "symbols": ["Zn", "Te", "Zn", "Te"], "positions_A": [[0.0, 0.023, 1.096], [-0.0, 1.463, 3.288], [2.102, 2.995, 3.288], [2.102, 4.436, 1.096]]}}, "second_layer": {"material": "In0.625Al0.375As", "cell": "one special quasirandom structure of 32 atoms", "unstrained_a_by_Vegards_law_A": 5.928, "mean_strain_in_plane_percent": 0.29, "strain_along_growth_axis_percent": -0.32, "mean_tensile_stress_in_plane_GPa": 0.5, "mean_bond_lengths_A": {"Al–As": 2.48, "In–As": 2.626}, "band_gap_eV": {"HSE06": 1.187, "HSE06 with spin–orbit coupling": 1.093}, "HSE06_valleys_above_conduction_edge_eV": {"Γ": [0.0], "L": [0.75, 0.75, 0.78, 0.78], "X": [0.92, 0.92, 0.88], "Δ": [0.99, 0.99, 0.97]}, "splitting_of_top_two_valence_bands_from_its_parents_under_this_strain_eV": 0.022, "small_cells_own_highest_level_above_the_valence_edge_eV": 0.029, "structure_before_relaxing": {"cell_A": [[8.408, 0.0, 0.0], [0.0, 11.89, 0.0], [0.0, 0.0, 8.369]], "symbols": ["In", "As", "In", "As", "In", "As", "In", "As", "In", "As", "In", "As", "Al", "As", "Al", "As", "In", "As", "In", "As", "Al", "As", "In", "As", "Al", "As", "In", "As", "Al", "As", "Al", "As"], "positions_A": [[0.0, 0.0, 1.046], [0.0, 1.486, 3.138], [2.102, 2.972, 3.138], [2.102, 4.459, 1.046], [0.0, 0.0, 5.231], [0.0, 1.486, 7.323], [2.102, 2.972, 7.323], [2.102, 4.459, 5.231], [0.0, 5.945, 1.046], [0.0, 7.431, 3.138], [2.102, 8.918, 3.138], [2.102, 10.404, 1.046], [0.0, 5.945, 5.231], [0.0, 7.431, 7.323], [2.102, 8.918, 7.323], [2.102, 10.404, 5.231], [4.204, 0.0, 1.046], [4.204, 1.486, 3.138], [6.306, 2.972, 3.138], [6.306, 4.459, 1.046], [4.204, 0.0, 5.231], [4.204, 1.486, 7.323], [6.306, 2.972, 7.323], [6.306, 4.459, 5.231], [4.204, 5.945, 1.046], [4.204, 7.431, 3.138], [6.306, 8.918, 3.138], [6.306, 10.404, 1.046], [4.204, 5.945, 5.231], [4.204, 7.431, 7.323], [6.306, 8.918, 7.323], [6.306, 10.404, 5.231]]}, "structure_after_relaxing": {"cell_A": [[8.408, 0.0, 0.0], [0.0, 11.89, 0.0], [0.0, 0.0, 8.356]], "symbols": ["In", "As", "In", "As", "In", "As", "In", "As", "In", "As", "In", "As", "Al", "As", "Al", "As", "In", "As", "In", "As", "Al", "As", "In", "As", "Al", "As", "In", "As", "Al", "As", "Al", "As"], "positions_A": [[0.0, -0.059, 1.014], [0.0, 1.489, 3.134], [2.139, 3.018, 3.174], [2.213, 4.553, 1.038], [-0.0, -0.057, 5.254], [-0.0, 1.542, 7.313], [2.14, 3.029, 7.276], [2.102, 4.669, 5.234], [-0.0, 5.996, 1.0], [-0.0, 7.372, 3.237], [2.139, 8.865, 3.17], [2.102, 10.262, 0.947], [-0.0, 6.004, 5.256], [-0.0, 7.544, 7.196], [2.134, 8.865, 7.278], [2.211, 10.378, 5.325], [4.204, -0.06, 1.015], [4.204, 1.372, 3.243], [6.269, 3.018, 3.174], [6.195, 4.553, 1.038], [4.204, -0.057, 5.255], [4.204, 1.423, 7.202], [6.268, 3.029, 7.276], [6.305, 4.669, 5.234], [4.204, 5.989, 1.009], [4.204, 7.258, 3.131], [6.268, 8.865, 3.17], [6.306, 10.262, 0.947], [4.204, 5.996, 5.253], [4.204, 7.433, 7.307], [6.274, 8.865, 7.278], [6.196, 10.378, 5.325]]}}, "superlattice_before_relaxing": {"cell_A": [[8.408, 0.0, 0.0], [0.0, 11.89, 0.0], [0.0, 0.0, 34.25]], "symbols": ["Zn", "Te", "Zn", "Te", "Zn", "Te", "Zn", "Te", "Zn", "Te", "Zn", "Te", "Zn", "Te", "Zn", "Te", "Zn", "Te", "Zn", "Te", "Zn", "Te", "Zn", "Te", "Zn", "Te", "Zn", "Te", "Zn", "Te", "Zn", "Te", "Zn", "Te", "Zn", "Te", "Zn", "Te", "Zn", "Te", "Zn", "Te", "Zn", "Te", "Zn", "Te", "Zn", "Te", "Zn", "Te", "Zn", "Te", "Zn", "Te", "Zn", "Te", "Zn", "Te", "Zn", "Te", "Zn", "Te", "Zn", "Te", "In", "As", "In", "As", "In", "As", "In", "As", "In", "As", "In", "As", "Al", "As", "Al", "As", "In", "As", "In", "As", "Al", "As", "In", "As", "Al", "As", "In", "As", "Al", "As", "Al", "As", "In", "As", "In", "As", "In", "As", "In", "As", "In", "As", "In", "As", "Al", "As", "Al", "As", "In", "As", "In", "As", "Al", "As", "In", "As", "Al", "As", "In", "As", "Al", "As", "Al", "As"], "positions_A": [[0.0, 0.023, 1.096], [0.0, 1.463, 3.288], [2.102, 2.995, 3.288], [2.102, 4.436, 1.096], [0.0, 0.023, 5.48], [0.0, 1.463, 7.673], [2.102, 2.995, 7.673], [2.102, 4.436, 5.48], [0.0, 0.023, 9.865], [0.0, 1.463, 12.057], [2.102, 2.995, 12.057], [2.102, 4.436, 9.865], [0.0, 0.023, 14.249], [0.0, 1.463, 16.441], [2.102, 2.995, 16.441], [2.102, 4.436, 14.249], [0.0, 5.968, 1.096], [0.0, 7.408, 3.288], [2.102, 8.94, 3.288], [2.102, 10.381, 1.096], [0.0, 5.968, 5.48], [0.0, 7.408, 7.673], [2.102, 8.94, 7.673], [2.102, 10.381, 5.48], [0.0, 5.968, 9.865], [0.0, 7.408, 12.057], [2.102, 8.94, 12.057], [2.102, 10.381, 9.865], [0.0, 5.968, 14.249], [0.0, 7.408, 16.441], [2.102, 8.94, 16.441], [2.102, 10.381, 14.249], [4.204, 0.023, 1.096], [4.204, 1.463, 3.288], [6.306, 2.995, 3.288], [6.306, 4.436, 1.096], [4.204, 0.023, 5.48], [4.204, 1.463, 7.673], [6.306, 2.995, 7.673], [6.306, 4.436, 5.48], [4.204, 0.023, 9.865], [4.204, 1.463, 12.057], [6.306, 2.995, 12.057], [6.306, 4.436, 9.865], [4.204, 0.023, 14.249], [4.204, 1.463, 16.441], [6.306, 2.995, 16.441], [6.306, 4.436, 14.249], [4.204, 5.968, 1.096], [4.204, 7.408, 3.288], [6.306, 8.94, 3.288], [6.306, 10.381, 1.096], [4.204, 5.968, 5.48], [4.204, 7.408, 7.673], [6.306, 8.94, 7.673], [6.306, 10.381, 5.48], [4.204, 5.968, 9.865], [4.204, 7.408, 12.057], [6.306, 8.94, 12.057], [6.306, 10.381, 9.865], [4.204, 5.968, 14.249], [4.204, 7.408, 16.441], [6.306, 8.94, 16.441], [6.306, 10.381, 14.249], [0.0, 11.831, 18.552], [0.0, 1.489, 20.672], [2.139, 3.018, 20.711], [2.213, 4.553, 18.575], [0.0, 11.833, 22.792], [0.0, 1.542, 24.851], [2.14, 3.029, 24.813], [2.102, 4.669, 22.772], [0.0, 5.996, 18.538], [0.0, 7.372, 20.774], [2.139, 8.865, 20.707], [2.102, 10.262, 18.485], [0.0, 6.004, 22.794], [0.0, 7.544, 24.734], [2.134, 8.865, 24.815], [2.211, 10.378, 22.863], [4.204, 11.83, 18.553], [4.204, 1.372, 20.78], [6.269, 3.018, 20.711], [6.195, 4.553, 18.575], [4.204, 11.833, 22.793], [4.204, 1.423, 24.74], [6.268, 3.029, 24.813], [6.305, 4.669, 22.772], [4.204, 5.989, 18.546], [4.204, 7.258, 20.668], [6.268, 8.865, 20.707], [6.306, 10.262, 18.485], [4.204, 5.996, 22.79], [4.204, 7.433, 24.845], [6.274, 8.865, 24.815], [6.196, 10.378, 22.863], [0.0, 11.831, 26.908], [0.0, 1.489, 29.028], [2.139, 3.018, 29.068], [2.213, 4.553, 26.932], [0.0, 11.833, 31.148], [0.0, 1.542, 33.207], [2.14, 3.029, 33.17], [2.102, 4.669, 31.128], [0.0, 5.996, 26.894], [0.0, 7.372, 29.131], [2.139, 8.865, 29.064], [2.102, 10.262, 26.841], [0.0, 6.004, 31.15], [0.0, 7.544, 33.09], [2.134, 8.865, 33.172], [2.211, 10.378, 31.219], [4.204, 11.83, 26.909], [4.204, 1.372, 29.137], [6.269, 3.018, 29.068], [6.195, 4.553, 26.932], [4.204, 11.833, 31.149], [4.204, 1.423, 33.096], [6.268, 3.029, 33.17], [6.305, 4.669, 31.128], [4.204, 5.989, 26.903], [4.204, 7.258, 29.025], [6.268, 8.865, 29.064], [6.306, 10.262, 26.841], [4.204, 5.996, 31.147], [4.204, 7.433, 33.201], [6.274, 8.865, 33.172], [6.196, 10.378, 31.219]]}, "superlattice_after_relaxing": {"cell_A": [[8.408, 0.0, 0.0], [0.0, 11.89, 0.0], [0.0, 0.0, 34.25]], "symbols": ["Zn", "Te", "Zn", "Te", "Zn", "Te", "Zn", "Te", "Zn", "Te", "Zn", "Te", "Zn", "Te", "Zn", "Te", "Zn", "Te", "Zn", "Te", "Zn", "Te", "Zn", "Te", "Zn", "Te", "Zn", "Te", "Zn", "Te", "Zn", "Te", "Zn", "Te", "Zn", "Te", "Zn", "Te", "Zn", "Te", "Zn", "Te", "Zn", "Te", "Zn", "Te", "Zn", "Te", "Zn", "Te", "Zn", "Te", "Zn", "Te", "Zn", "Te", "Zn", "Te", "Zn", "Te", "Zn", "Te", "Zn", "Te", "In", "As", "In", "As", "In", "As", "In", "As", "In", "As", "In", "As", "Al", "As", "Al", "As", "In", "As", "In", "As", "Al", "As", "In", "As", "Al", "As", "In", "As", "Al", "As", "Al", "As", "In", "As", "In", "As", "In", "As", "In", "As", "In", "As", "In", "As", "Al", "As", "Al", "As", "In", "As", "In", "As", "Al", "As", "In", "As", "Al", "As", "In", "As", "Al", "As", "Al", "As"], "positions_A": [[-0.0, 0.043, 1.013], [-0.0, 1.454, 3.246], [2.103, 2.999, 3.283], [2.105, 4.56, 1.167], [-0.0, 0.048, 5.456], [-0.0, 1.477, 7.656], [2.103, 3.006, 7.671], [2.103, 4.436, 5.473], [0.0, 0.029, 9.84], [0.0, 1.469, 12.029], [2.101, 3.006, 12.032], [2.102, 4.457, 9.849], [-0.0, 0.028, 14.22], [-0.0, 1.564, 16.356], [2.127, 3.102, 16.489], [2.103, 4.45, 14.22], [0.0, 6.135, 0.925], [-0.0, 7.417, 3.253], [2.101, 8.94, 3.29], [2.104, 10.34, 1.054], [-0.0, 5.97, 5.441], [0.0, 7.421, 7.631], [2.103, 8.953, 7.646], [2.102, 10.406, 5.458], [0.0, 5.99, 9.831], [0.0, 7.433, 12.017], [2.103, 8.961, 12.047], [2.103, 10.389, 9.843], [-0.0, 5.977, 14.19], [0.0, 7.454, 16.362], [2.116, 8.993, 16.505], [2.105, 10.38, 14.253], [4.204, 0.05, 0.957], [4.204, 1.45, 3.208], [6.304, 2.999, 3.283], [6.302, 4.56, 1.167], [4.204, 0.05, 5.434], [4.204, 1.475, 7.641], [6.304, 3.006, 7.671], [6.304, 4.436, 5.473], [4.204, 0.031, 9.83], [4.204, 1.475, 12.017], [6.307, 3.006, 12.032], [6.306, 4.457, 9.849], [4.204, 0.023, 14.195], [4.204, 1.511, 16.359], [6.28, 3.102, 16.489], [6.305, 4.45, 14.22], [4.204, 6.129, 0.935], [4.204, 7.421, 3.257], [6.306, 8.94, 3.29], [6.303, 10.34, 1.054], [4.204, 5.973, 5.446], [4.204, 7.418, 7.644], [6.304, 8.953, 7.646], [6.305, 10.406, 5.458], [4.204, 5.991, 9.85], [4.204, 7.429, 12.05], [6.304, 8.961, 12.047], [6.305, 10.389, 9.843], [4.204, 5.975, 14.236], [4.204, 7.388, 16.475], [6.291, 8.993, 16.505], [6.302, 10.38, 14.253], [-0.0, 11.818, 18.668], [0.0, 1.513, 20.733], [2.142, 3.024, 20.709], [2.214, 4.439, 18.496], [0.0, 11.805, 22.821], [-0.0, 1.518, 24.878], [2.137, 3.01, 24.818], [2.101, 4.665, 22.783], [0.0, 5.824, 18.692], [0.0, 7.362, 20.805], [2.142, 8.856, 20.701], [2.102, 10.306, 18.522], [0.0, 6.002, 22.831], [-0.0, 7.532, 24.774], [2.132, 8.852, 24.842], [2.213, 10.348, 22.88], [4.204, 11.812, 18.714], [4.204, 1.398, 20.877], [6.266, 3.024, 20.709], [6.193, 4.439, 18.496], [4.204, 11.808, 22.847], [4.204, 1.405, 24.785], [6.27, 3.01, 24.818], [6.306, 4.665, 22.783], [4.204, 5.844, 18.672], [4.204, 7.234, 20.698], [6.266, 8.856, 20.701], [6.305, 10.306, 18.522], [4.204, 5.99, 22.826], [4.204, 7.424, 24.873], [6.275, 8.852, 24.842], [6.194, 10.348, 22.88], [0.0, 11.82, 26.949], [-0.0, 1.484, 29.067], [2.139, 3.011, 29.082], [2.214, 4.535, 26.94], [-0.0, 11.833, 31.194], [-0.0, 1.447, 33.318], [2.12, 2.921, 33.119], [2.102, 4.649, 31.16], [-0.0, 5.975, 26.929], [-0.0, 7.343, 29.171], [2.138, 8.84, 29.076], [2.101, 10.249, 26.865], [-0.0, 5.988, 31.203], [-0.0, 7.498, 33.158], [2.12, 8.817, 33.098], [2.205, 10.381, 31.21], [4.204, 11.816, 26.958], [4.204, 1.365, 29.179], [6.269, 3.011, 29.082], [6.194, 4.535, 26.94], [4.204, 11.83, 31.196], [4.204, 1.362, 33.185], [6.287, 2.921, 33.119], [6.305, 4.649, 31.16], [4.204, 5.97, 26.916], [4.204, 7.231, 29.033], [6.27, 8.84, 29.076], [6.307, 10.249, 26.865], [4.204, 5.982, 31.159], [4.204, 7.46, 33.147], [6.288, 8.817, 33.098], [6.202, 10.381, 31.21]]}, "run_times": ["r²SCAN+rVV10 relaxation of a strained layer in VASP, 2 runs (4 to 32 atoms): 151 to 1,342 s each on 16 vCPUs (AMD EPYC, Intel Xeon).", "r²SCAN and HSE06 levels of a strained layer in VASP, 2 runs (4 to 32 atoms): 242 to 1,398 s each on 16 vCPUs (AMD EPYC).", "r²SCAN levels of a strained layer, without and with spin–orbit coupling, in VASP, 2 runs (4 to 32 atoms): 52 to 545 s each on 16 vCPUs (AMD EPYC, Intel Xeon).", "r²SCAN relaxation of the superlattice in VASP (128 atoms): 3,694 s on 60 vCPUs (AMD EPYC)."]}